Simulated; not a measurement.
{"material": "amorphous Be₂La₂O₅ on GaN", "family": "amorphous insulators on GaN and silicon carbide", "design": {"channel": "GaN", "host": "Be", "guest": "La", "share": 0.5, "nitrogen": 0}, "what": "one periodic stack of amorphous Be₂La₂O₅ and GaN(0001), with two interfaces", "formula": "Be26Ga120La26H18N120O74", "method": "Quenched from the melt with the learned potential PET-MAD, and partly relaxed in r²SCAN with the channel's inner planes held. The barriers use this stack's line-up, HSE06 edges for the channel, and dielectric-dependent PBE0 edges for the vibrating glass. The channel is two mirrored halves, whose backs are capped with hydrogen and face each other across a gap.", "check_against_measurements": {"summary": "Barriers for holes were compared with 18 photoemission values from three groups, mostly of simple oxides on GaN. A change of insulator within one group's values was 0.63 eV off, against 1.03 eV for predicting no change, but among the metal oxides alone it was hardly better than predicting no change. Barriers for electrons failed the same check (1.6 eV off, no better than no change), and oxynitrides, the interface's own dipole and the other properties are unchecked.", "properties": {"barrier for holes": {"bar": "missed, with an error in a change of 0.63 eV, where 0.5 was allowed and predicting no change gives 1.03", "least_change_taken_as_resolved": "0.65 eV"}}, "failed": {"barrier for electrons": "an error in a change of 1.63 eV, against a bar of 0.50 and 1.60 for predicting no change"}}, "known_limit": "Against 12 measured cases on GaN and SiC, ten of this method's conduction edges were within about 0.8 eV, as often high as low. MgO's was about 3 eV too low, and that of an oxide of Al and Ti 1.5 eV too high. So a change in the barrier for electrons between insulators was no better than predicting none.", "caveats": ["By our own rule, a cell is partly crystallised if its cations' strongest Bragg peak is over half a perfect crystal's. Glassy ones have 0.15 to 0.4 of it, and some lie between.", "The hybrid's gaps of these glasses can miss those of real films by about 2 eV either way. Silica's is 9.9 eV against a measured 8.9 (Afanas'ev and Stesmans, 2000), and MgO's barriers on GaN are 2.3 eV for holes and 0.1 for electrons, against a measured 1.2 and 2.8 (Supardan and colleagues, 2019)."], "against_photoemission": "This very pair wasn't compared. In the check's La₂O₃ on GaN, the barrier for holes is 0.97 eV below one group's measured value. This design may miss by another amount.", "quench_ps": 13.8, "partly_crystallised": false, "strongest_bragg_peak_of_the_cations": 0.205, "barriers_ev": {"electrons": 1.669, "holes": 1.075}, "r2scan_gap_at_one_k_point_ev": 2.353, "largest_force_left_ev_angstrom": 0.617, "structure_from_learned_potential": {"lattice_angstrom": [[9.567, 5.524, 0.0], [-9.567, 5.524, 0.0], [0.0, 0.0, 46.372]], "sites_fractional": [["Ga", 0.0048, 0.5031, 0.6062], ["Ga", 0.1605, 0.833, 0.6062], ["Ga", 0.0008, 0.0014, 0.6062], ["Ga", 0.1659, 0.3307, 0.6068], ["Ga", 0.3382, 0.6699, 0.606], ["Ga", 0.3315, 0.1621, 0.6061], ["Ga", 0.4946, 0.4957, 0.6049], ["Ga", 0.6675, 0.8356, 0.5947], ["Ga", 0.5033, 0.0002, 0.6029], ["Ga", 0.6713, 0.3383, 0.6054], ["Ga", 0.8281, 0.6667, 0.6066], ["Ga", 0.8331, 0.1709, 0.6054], ["N", 0.1718, 0.672, 0.5921], ["N", 0.3324, 0.9964, 0.5917], ["N", 0.1668, 0.1657, 0.5915], ["N", 0.331, 0.4997, 0.5918], ["N", 0.4995, 0.8329, 0.589], ["N", 0.4988, 0.3305, 0.5918], ["N", 0.6625, 0.6646, 0.5906], ["N", 0.8358, 0.004, 0.5912], ["N", 0.6678, 0.1709, 0.5908], ["N", 0.8381, 0.5058, 0.5916], ["N", 0.9938, 0.832, 0.5918], ["N", 0.0007, 0.334, 0.5919], ["Ga", 0.1672, 0.6676, 0.5497], ["Ga", 0.3323, 0.9995, 0.5494], ["Ga", 0.1673, 0.1672, 0.5495], ["Ga", 0.3325, 0.4996, 0.5495], ["Ga", 0.497, 0.8326, 0.5471], ["Ga", 0.4995, 0.332, 0.5495], ["Ga", 0.6665, 0.6635, 0.5479], ["Ga", 0.8371, 0.0036, 0.548], ["Ga", 0.6673, 0.1681, 0.5489], ["Ga", 0.8346, 0.5008, 0.5496], ["Ga", 0.9992, 0.833, 0.5496], ["Ga", 0.001, 0.3343, 0.5497], ["N", 0.0, 0.5, 0.5352], ["N", 0.1667, 0.8333, 0.5352], ["N", 0.0, 0.0, 0.5352], ["N", 0.1667, 0.3333, 0.5352], ["N", 0.3333, 0.6667, 0.5352], ["N", 0.3333, 0.1667, 0.5352], ["N", 0.5, 0.5, 0.5352], ["N", 0.6667, 0.8333, 0.5352], ["N", 0.5, 0.0, 0.5352], ["N", 0.6667, 0.3333, 0.5352], ["N", 0.8333, 0.6667, 0.5352], ["N", 0.8333, 0.1667, 0.5352], ["Ga", 0.0, 0.5, 0.493], ["Ga", 0.1667, 0.8333, 0.493], ["Ga", 0.0, 0.0, 0.493], ["Ga", 0.1667, 0.3333, 0.493], ["Ga", 0.3333, 0.6667, 0.493], ["Ga", 0.3333, 0.1667, 0.493], ["Ga", 0.5, 0.5, 0.493], ["Ga", 0.6667, 0.8333, 0.493], ["Ga", 0.5, 0.0, 0.493], ["Ga", 0.6667, 0.3333, 0.493], ["Ga", 0.8333, 0.6667, 0.493], ["Ga", 0.8333, 0.1667, 0.493], ["N", 0.1667, 0.6667, 0.4792], ["N", 0.3333, 1.0, 0.4792], ["N", 0.1667, 0.1667, 0.4792], ["N", 0.3333, 0.5, 0.4792], ["N", 0.5, 0.8333, 0.4792], ["N", 0.5, 0.3333, 0.4792], ["N", 0.6667, 0.6667, 0.4792], ["N", 0.8333, 1.0, 0.4792], ["N", 0.6667, 0.1667, 0.4792], ["N", 0.8333, 0.5, 0.4792], ["N", 0.0, 0.8333, 0.4792], ["N", 1.0, 0.3333, 0.4792], ["Ga", 0.1667, 0.6667, 0.437], ["Ga", 0.3333, 1.0, 0.437], ["Ga", 0.1667, 0.1667, 0.437], ["Ga", 0.3333, 0.5, 0.437], ["Ga", 0.5, 0.8333, 0.437], ["Ga", 0.5, 0.3333, 0.437], ["Ga", 0.6667, 0.6667, 0.437], ["Ga", 0.8333, 1.0, 0.437], ["Ga", 0.6667, 0.1667, 0.437], ["Ga", 0.8333, 0.5, 0.437], ["Ga", 0.0, 0.8333, 0.437], ["Ga", 1.0, 0.3333, 0.437], ["N", 0.0, 0.5, 0.4232], ["N", 0.1667, 0.8333, 0.4232], ["N", 0.0, 0.0, 0.4232], ["N", 0.1667, 0.3333, 0.4232], ["N", 0.3333, 0.6667, 0.4232], ["N", 0.3333, 0.1667, 0.4232], ["N", 0.5, 0.5, 0.4232], ["N", 0.6667, 0.8333, 0.4232], ["N", 0.5, 0.0, 0.4232], ["N", 0.6667, 0.3333, 0.4232], ["N", 0.8333, 0.6667, 0.4232], ["N", 0.8333, 0.1667, 0.4232], ["Ga", 0.0, 0.5, 0.381], ["Ga", 0.1667, 0.8333, 0.381], ["Ga", 0.0, 0.0, 0.381], ["Ga", 0.1667, 0.3333, 0.381], ["Ga", 0.3333, 0.6667, 0.381], ["Ga", 0.3333, 0.1667, 0.381], ["Ga", 0.5, 0.5, 0.381], ["Ga", 0.6667, 0.8333, 0.381], ["Ga", 0.5, 0.0, 0.381], ["Ga", 0.6667, 0.3333, 0.381], ["Ga", 0.8333, 0.6667, 0.381], ["Ga", 0.8333, 0.1667, 0.381], ["N", 0.1667, 0.6667, 0.3672], ["N", 0.3333, 1.0, 0.3672], ["N", 0.1667, 0.1667, 0.3672], ["N", 0.3333, 0.5, 0.3672], ["N", 0.5, 0.8333, 0.3672], ["N", 0.5, 0.3333, 0.3672], ["N", 0.6667, 0.6667, 0.3672], ["N", 0.8333, 1.0, 0.3672], ["N", 0.6667, 0.1667, 0.3672], ["N", 0.8333, 0.5, 0.3672], ["N", 0.0, 0.8333, 0.3672], ["N", 1.0, 0.3333, 0.3672], ["H", 0.3333, 1.0, 0.3452], ["H", 0.1667, 0.1667, 0.3452], ["H", 0.3333, 0.5, 0.3452], ["H", 0.5, 0.8333, 0.3452], ["H", 0.6667, 0.6667, 0.3452], ["H", 0.6667, 0.1667, 0.3452], ["H", 0.8333, 0.5, 0.3452], ["H", 0.0, 0.8333, 0.3452], ["H", 1.0, 0.3333, 0.3452], ["Ga", 0.0003, 0.4991, 0.0003], ["Ga", 0.1658, 0.8388, 0.0009], ["Ga", 0.0037, 0.0047, 0.9991], ["Ga", 0.1667, 0.335, 0.0018], ["Ga", 0.3282, 0.6653, 0.9989], ["Ga", 0.3332, 0.17, 0.0017], ["Ga", 0.5065, 0.4993, 0.0], ["Ga", 0.6616, 0.8306, 0.9984], ["Ga", 0.5063, 0.0121, 0.9977], ["Ga", 0.6686, 0.3336, 0.0015], ["Ga", 0.8342, 0.6614, 0.0015], ["Ga", 0.8352, 0.1665, 0.0009], ["N", 0.166, 0.6702, 0.0136], ["N", 0.3374, 0.0044, 0.0136], ["N", 0.1652, 0.1678, 0.0148], ["N", 0.3384, 0.5031, 0.013], ["N", 0.4965, 0.8365, 0.0113], ["N", 0.5012, 0.3327, 0.0147], ["N", 0.6686, 0.6681, 0.0138], ["N", 0.8322, 0.9962, 0.0126], ["N", 0.6698, 0.1683, 0.0147], ["N", 0.8356, 0.4981, 0.015], ["N", 0.9965, 0.8346, 0.0137], ["N", 0.0009, 0.3331, 0.0147], ["Ga", 0.1667, 0.6671, 0.0558], ["Ga", 0.3348, 0.0006, 0.0558], ["Ga", 0.166, 0.1663, 0.0565], ["Ga", 0.3346, 0.5009, 0.0557], ["Ga", 0.4996, 0.8342, 0.0548], ["Ga", 0.5003, 0.3334, 0.0565], ["Ga", 0.667, 0.6672, 0.0559], ["Ga", 0.8333, 0.999, 0.0554], ["Ga", 0.6666, 0.1664, 0.0562], ["Ga", 0.8339, 0.4996, 0.0566], ["Ga", 0.9995, 0.8338, 0.056], ["Ga", 0.9998, 0.3333, 0.0564], ["N", 0.0, 0.5, 0.0698], ["N", 0.1667, 0.8333, 0.0698], ["N", 0.0, 0.0, 0.0698], ["N", 0.1667, 0.3333, 0.0698], ["N", 0.3333, 0.6667, 0.0698], ["N", 0.3333, 0.1667, 0.0698], ["N", 0.5, 0.5, 0.0698], ["N", 0.6667, 0.8333, 0.0698], ["N", 0.5, 0.0, 0.0698], ["N", 0.6667, 0.3333, 0.0698], ["N", 0.8333, 0.6667, 0.0698], ["N", 0.8333, 0.1667, 0.0698], ["Ga", 0.0, 0.5, 0.112], ["Ga", 0.1667, 0.8333, 0.112], ["Ga", 0.0, 0.0, 0.112], ["Ga", 0.1667, 0.3333, 0.112], ["Ga", 0.3333, 0.6667, 0.112], ["Ga", 0.3333, 0.1667, 0.112], ["Ga", 0.5, 0.5, 0.112], ["Ga", 0.6667, 0.8333, 0.112], ["Ga", 0.5, 0.0, 0.112], ["Ga", 0.6667, 0.3333, 0.112], ["Ga", 0.8333, 0.6667, 0.112], ["Ga", 0.8333, 0.1667, 0.112], ["N", 0.1667, 0.6667, 0.1258], ["N", 0.3333, 1.0, 0.1258], ["N", 0.1667, 0.1667, 0.1258], ["N", 0.3333, 0.5, 0.1258], ["N", 0.5, 0.8333, 0.1258], ["N", 0.5, 0.3333, 0.1258], ["N", 0.6667, 0.6667, 0.1258], ["N", 0.8333, 1.0, 0.1258], ["N", 0.6667, 0.1667, 0.1258], ["N", 0.8333, 0.5, 0.1258], ["N", 0.0, 0.8333, 0.1258], ["N", 1.0, 0.3333, 0.1258], ["Ga", 0.1667, 0.6667, 0.168], ["Ga", 0.3333, 1.0, 0.168], ["Ga", 0.1667, 0.1667, 0.168], ["Ga", 0.3333, 0.5, 0.168], ["Ga", 0.5, 0.8333, 0.168], ["Ga", 0.5, 0.3333, 0.168], ["Ga", 0.6667, 0.6667, 0.168], ["Ga", 0.8333, 1.0, 0.168], ["Ga", 0.6667, 0.1667, 0.168], ["Ga", 0.8333, 0.5, 0.168], ["Ga", 0.0, 0.8333, 0.168], ["Ga", 1.0, 0.3333, 0.168], ["N", 0.0, 0.5, 0.1818], ["N", 0.1667, 0.8333, 0.1818], ["N", 0.0, 0.0, 0.1818], ["N", 0.1667, 0.3333, 0.1818], ["N", 0.3333, 0.6667, 0.1818], ["N", 0.3333, 0.1667, 0.1818], ["N", 0.5, 0.5, 0.1818], ["N", 0.6667, 0.8333, 0.1818], ["N", 0.5, 0.0, 0.1818], ["N", 0.6667, 0.3333, 0.1818], ["N", 0.8333, 0.6667, 0.1818], ["N", 0.8333, 0.1667, 0.1818], ["Ga", 0.0, 0.5, 0.224], ["Ga", 0.1667, 0.8333, 0.224], ["Ga", 0.0, 0.0, 0.224], ["Ga", 0.1667, 0.3333, 0.224], ["Ga", 0.3333, 0.6667, 0.224], ["Ga", 0.3333, 0.1667, 0.224], ["Ga", 0.5, 0.5, 0.224], ["Ga", 0.6667, 0.8333, 0.224], ["Ga", 0.5, 0.0, 0.224], ["Ga", 0.6667, 0.3333, 0.224], ["Ga", 0.8333, 0.6667, 0.224], ["Ga", 0.8333, 0.1667, 0.224], ["N", 0.1667, 0.6667, 0.2378], ["N", 0.3333, 1.0, 0.2378], ["N", 0.1667, 0.1667, 0.2378], ["N", 0.3333, 0.5, 0.2378], ["N", 0.5, 0.8333, 0.2378], ["N", 0.5, 0.3333, 0.2378], ["N", 0.6667, 0.6667, 0.2378], ["N", 0.8333, 1.0, 0.2378], ["N", 0.6667, 0.1667, 0.2378], ["N", 0.8333, 0.5, 0.2378], ["N", 0.0, 0.8333, 0.2378], ["N", 1.0, 0.3333, 0.2378], ["H", 0.3333, 1.0, 0.2598], ["H", 0.1667, 0.1667, 0.2598], ["H", 0.3333, 0.5, 0.2598], ["H", 0.5, 0.8333, 0.2598], ["H", 0.6667, 0.6667, 0.2598], ["H", 0.6667, 0.1667, 0.2598], ["H", 0.8333, 0.5, 0.2598], ["H", 0.0, 0.8333, 0.2598], ["H", 1.0, 0.3333, 0.2598], ["Be", 0.6802, 0.4888, 0.9509], ["Be", 0.5501, 0.1013, 0.8047], ["O", 0.9398, 0.4157, 0.786], ["O", 0.8575, 0.7145, 0.7123], ["O", 0.8996, 0.9322, 0.8945], ["O", 0.1006, 0.7418, 0.8443], ["O", 0.4983, 0.0476, 0.8364], ["O", 0.4103, 0.3126, 0.732], ["La", 0.3298, 0.8634, 0.9317], ["O", 0.4275, 0.2175, 0.8663], ["Be", 0.2688, 0.2921, 0.9489], ["Be", 0.1486, 0.4818, 0.9488], ["O", 0.782, 0.1285, 0.8722], ["La", 0.479, 0.2405, 0.921], ["O", 0.245, 0.0276, 0.9171], ["O", 0.5063, 0.7409, 0.7655], ["La", 0.2059, 0.524, 0.6739], ["O", 0.5359, 0.4859, 0.9607], ["O", 0.6916, 0.3754, 0.6442], ["O", 0.3794, 0.5152, 0.8755], ["La", 0.5655, 0.8945, 0.8614], ["Be", 0.6939, 0.1601, 0.8927], ["O", 0.1271, 0.7267, 0.904], ["O", 0.1069, 0.4353, 0.9145], ["O", 0.3168, 0.3079, 0.8202], ["O", 0.1442, 0.413, 0.8312], ["O", 0.7271, 0.3913, 0.7517], ["La", 0.573, 0.3721, 0.8206], ["O", 0.8604, 0.5733, 0.8174], ["O", 0.8655, 0.6874, 0.8734], ["O", 0.1377, 0.8485, 0.646], ["Be", 0.7756, 0.3262, 0.726], ["O", 0.5118, 0.4954, 0.6445], ["O", 0.4124, 0.7638, 0.8982], ["O", 0.8248, 0.8196, 0.7646], ["O", 0.6446, 0.8026, 0.9585], ["La", 0.4692, 0.1358, 0.7474], ["Be", 0.2587, 0.1476, 0.8053], ["O", 0.307, 0.1265, 0.6456], ["O", 0.0387, 0.5254, 0.645], ["La", 0.3204, 0.7579, 0.7427], ["La", 0.0385, 0.9087, 0.736], ["O", 0.7163, 0.9778, 0.6952], ["O", 0.5297, 0.0774, 0.8915], ["O", 0.677, 0.3393, 0.9612], ["O", 0.6922, 0.2461, 0.8024], ["La", 0.9239, 0.5151, 0.9186], ["O", 0.0059, 0.0058, 0.6461], ["O", 0.6254, 0.4377, 0.6883], ["Be", 0.2129, 0.3292, 0.8393], ["O", 0.6132, 0.1625, 0.6817], ["O", 0.1938, 0.711, 0.6985], ["O", 0.8195, 0.163, 0.9616], ["Be", 0.6522, 0.493, 0.6547], ["O", 0.407, 0.1557, 0.7949], ["La", 0.21, 0.3008, 0.7485], ["La", 0.6031, 0.747, 0.6686], ["O", 0.7625, 0.2507, 0.9184], ["La", 0.9573, 0.1947, 0.9216], ["Be", 0.6941, 0.3327, 0.6783], ["Be", 0.7839, 0.8042, 0.8756], ["O", 0.6112, 0.5101, 0.8593], ["O", 0.2174, 0.5069, 0.7656], ["Be", 0.1804, 0.0211, 0.9493], ["O", 0.3273, 0.3429, 0.9186], ["O", 0.1687, 0.3234, 0.7023], ["O", 0.3714, 0.7425, 0.8314], ["Be", 0.1395, 0.9989, 0.6576], ["La", 0.9582, 0.1364, 0.6799], ["O", 0.1355, 0.1018, 0.7826], ["La", 0.8353, 0.8159, 0.9381], ["La", 0.3667, 0.3151, 0.679], ["O", 0.0186, 0.4865, 0.9615], ["O", 0.1681, 0.8815, 0.9628], ["La", 0.402, 0.5901, 0.8019], ["O", 0.7189, 0.8204, 0.8464], ["O", 0.9384, 0.4773, 0.8643], ["Be", 0.9654, 0.5662, 0.7978], ["Be", 0.2926, 0.364, 0.8878], ["O", 0.8768, 0.0831, 0.7975], ["La", 0.7077, 0.9672, 0.7572], ["Be", 0.0955, 0.5149, 0.7775], ["Be", 0.2874, 0.1889, 0.8518], ["O", 0.8402, 0.3981, 0.6974], ["O", 0.1916, 0.2439, 0.8679], ["Be", 0.6991, 0.1978, 0.9509], ["O", 0.2963, 0.6375, 0.9585], ["O", 0.8121, 0.1564, 0.6449], ["Be", 0.5364, 0.5783, 0.8723], ["O", 0.5961, 0.5575, 0.7933], ["O", 0.2483, 0.9205, 0.7544], ["La", 0.9464, 0.6291, 0.6769], ["O", 0.7154, 0.1683, 0.7334], ["O", 0.3847, 0.6884, 0.6451], ["O", 0.9767, 0.0951, 0.743], ["O", 0.2067, 0.0434, 0.835], ["Be", 0.4762, 0.1119, 0.8634], ["O", 0.1656, 0.02, 0.6921], ["O", 0.304, 0.182, 0.962], ["O", 0.6478, 0.6929, 0.895], ["La", 0.1946, 0.6014, 0.8687], ["Be", 0.6615, 0.106, 0.6557], ["La", 0.8975, 0.2645, 0.8308], ["Be", 0.7812, 0.342, 0.7773], ["La", 0.8067, 0.7534, 0.8097], ["O", 0.5326, 0.0632, 0.9579], ["Be", 0.9379, 0.6112, 0.8503], ["O", 0.111, 0.6603, 0.784], ["O", 0.5135, 0.9902, 0.781], ["La", 0.6475, 0.5589, 0.7343], ["La", 0.0961, 0.903, 0.8785], ["La", 0.2689, 0.8837, 0.809], ["La", 0.4558, 0.6084, 0.9295], ["Be", 0.6381, 0.0659, 0.7056], ["O", 0.8241, 0.6252, 0.9615], ["O", 0.1731, 0.3459, 0.961], ["O", 0.0247, 0.0201, 0.9576], ["O", 0.4814, 0.6062, 0.7013], ["Be", 0.9878, 0.0826, 0.7778], ["O", 0.4774, 0.9513, 0.7166], ["O", 0.7823, 0.6533, 0.6459], ["O", 0.6889, 0.4873, 0.9149], ["Be", 0.7143, 0.5741, 0.8859], ["O", 0.1703, 0.3259, 0.6462], ["O", 0.5317, 0.9834, 0.6414], ["La", 0.3476, 0.9379, 0.6736]]}, "structure_after_r2scan": {"lattice_angstrom": [[9.567, 5.524, 0.0], [-9.567, 5.524, 0.0], [0.0, 0.0, 46.372]], "sites_fractional": [["Ga", 0.9997, 0.5012, 0.6065], ["Ga", 0.158, 0.83, 0.6059], ["Ga", 0.9994, 0.9993, 0.6061], ["Ga", 0.1654, 0.33, 0.6062], ["Ga", 0.3339, 0.6676, 0.6055], ["Ga", 0.3287, 0.1598, 0.6059], ["Ga", 0.4923, 0.4943, 0.6045], ["Ga", 0.6663, 0.8345, 0.5949], ["Ga", 0.5018, 0.9987, 0.6029], ["Ga", 0.6675, 0.3362, 0.6054], ["Ga", 0.8264, 0.6648, 0.6069], ["Ga", 0.8313, 0.1702, 0.6059], ["N", 0.1676, 0.6687, 0.5918], ["N", 0.3307, 0.9944, 0.5915], ["N", 0.1649, 0.1639, 0.5911], ["N", 0.3298, 0.4995, 0.5912], ["N", 0.4978, 0.831, 0.589], ["N", 0.4957, 0.3287, 0.5915], ["N", 0.6615, 0.6636, 0.5905], ["N", 0.8344, 0.0033, 0.5913], ["N", 0.6662, 0.1697, 0.5908], ["N", 0.8341, 0.5034, 0.5915], ["N", 0.9918, 0.83, 0.5915], ["N", 0.999, 0.3333, 0.592], ["Ga", 0.1664, 0.667, 0.5498], ["Ga", 0.3322, 0.9993, 0.5495], ["Ga", 0.1672, 0.1671, 0.5495], ["Ga", 0.3324, 0.4997, 0.5494], ["Ga", 0.4969, 0.8326, 0.5473], ["Ga", 0.4991, 0.3316, 0.5496], ["Ga", 0.6665, 0.6635, 0.5481], ["Ga", 0.837, 0.0038, 0.5484], ["Ga", 0.6672, 0.1681, 0.5491], ["Ga", 0.8342, 0.5006, 0.5497], ["Ga", 0.9988, 0.8326, 0.5497], ["Ga", 0.0007, 0.3342, 0.5499], ["N", 0.0, 0.5, 0.5352], ["N", 0.1667, 0.8333, 0.5352], ["N", 0.0, 0.0, 0.5352], ["N", 0.1667, 0.3333, 0.5352], ["N", 0.3333, 0.6667, 0.5352], ["N", 0.3333, 0.1667, 0.5352], ["N", 0.5, 0.5, 0.5352], ["N", 0.6667, 0.8333, 0.5352], ["N", 0.5, 0.0, 0.5352], ["N", 0.6667, 0.3333, 0.5352], ["N", 0.8333, 0.6667, 0.5352], ["N", 0.8333, 0.1667, 0.5352], ["Ga", 0.0, 0.5, 0.493], ["Ga", 0.1667, 0.8333, 0.493], ["Ga", 0.0, 0.0, 0.493], ["Ga", 0.1667, 0.3333, 0.493], ["Ga", 0.3333, 0.6667, 0.493], ["Ga", 0.3333, 0.1667, 0.493], ["Ga", 0.5, 0.5, 0.493], ["Ga", 0.6667, 0.8333, 0.493], ["Ga", 0.5, 0.0, 0.493], ["Ga", 0.6667, 0.3333, 0.493], ["Ga", 0.8333, 0.6667, 0.493], ["Ga", 0.8333, 0.1667, 0.493], ["N", 0.1667, 0.6667, 0.4792], ["N", 0.3333, 1.0, 0.4792], ["N", 0.1667, 0.1667, 0.4792], ["N", 0.3333, 0.5, 0.4792], ["N", 0.5, 0.8333, 0.4792], ["N", 0.5, 0.3333, 0.4792], ["N", 0.6667, 0.6667, 0.4792], ["N", 0.8333, 1.0, 0.4792], ["N", 0.6667, 0.1667, 0.4792], ["N", 0.8333, 0.5, 0.4792], ["N", 0.0, 0.8333, 0.4792], ["N", 1.0, 0.3333, 0.4792], ["Ga", 0.1667, 0.6667, 0.437], ["Ga", 0.3333, 1.0, 0.437], ["Ga", 0.1667, 0.1667, 0.437], ["Ga", 0.3333, 0.5, 0.437], ["Ga", 0.5, 0.8333, 0.437], ["Ga", 0.5, 0.3333, 0.437], ["Ga", 0.6667, 0.6667, 0.437], ["Ga", 0.8333, 1.0, 0.437], ["Ga", 0.6667, 0.1667, 0.437], ["Ga", 0.8333, 0.5, 0.437], ["Ga", 0.0, 0.8333, 0.437], ["Ga", 1.0, 0.3333, 0.437], ["N", 0.0, 0.5, 0.4232], ["N", 0.1667, 0.8333, 0.4232], ["N", 0.0, 0.0, 0.4232], ["N", 0.1667, 0.3333, 0.4232], ["N", 0.3333, 0.6667, 0.4232], ["N", 0.3333, 0.1667, 0.4232], ["N", 0.5, 0.5, 0.4232], ["N", 0.6667, 0.8333, 0.4232], ["N", 0.5, 0.0, 0.4232], ["N", 0.6667, 0.3333, 0.4232], ["N", 0.8333, 0.6667, 0.4232], ["N", 0.8333, 0.1667, 0.4232], ["Ga", 0.0, 0.5, 0.381], ["Ga", 0.1667, 0.8333, 0.381], ["Ga", 0.0, 0.0, 0.381], ["Ga", 0.1667, 0.3333, 0.381], ["Ga", 0.3333, 0.6667, 0.381], ["Ga", 0.3333, 0.1667, 0.381], ["Ga", 0.5, 0.5, 0.381], ["Ga", 0.6667, 0.8333, 0.381], ["Ga", 0.5, 0.0, 0.381], ["Ga", 0.6667, 0.3333, 0.381], ["Ga", 0.8333, 0.6667, 0.381], ["Ga", 0.8333, 0.1667, 0.381], ["N", 0.1667, 0.6667, 0.3672], ["N", 0.3333, 1.0, 0.3672], ["N", 0.1667, 0.1667, 0.3672], ["N", 0.3333, 0.5, 0.3672], ["N", 0.5, 0.8333, 0.3672], ["N", 0.5, 0.3333, 0.3672], ["N", 0.6667, 0.6667, 0.3672], ["N", 0.8333, 1.0, 0.3672], ["N", 0.6667, 0.1667, 0.3672], ["N", 0.8333, 0.5, 0.3672], ["N", 0.0, 0.8333, 0.3672], ["N", 1.0, 0.3333, 0.3672], ["H", 0.3333, 1.0, 0.3452], ["H", 0.1667, 0.1667, 0.3452], ["H", 0.3333, 0.5, 0.3452], ["H", 0.5, 0.8333, 0.3452], ["H", 0.6667, 0.6667, 0.3452], ["H", 0.6667, 0.1667, 0.3452], ["H", 0.8333, 0.5, 0.3452], ["H", 0.0, 0.8333, 0.3452], ["H", 1.0, 0.3333, 0.3452], ["Ga", 0.001, 0.4984, 1.0], ["Ga", 0.1673, 0.8382, 0.0013], ["Ga", 0.0045, 0.0038, 0.9989], ["Ga", 0.1675, 0.3345, 0.0017], ["Ga", 0.329, 0.6644, 0.9987], ["Ga", 0.3336, 0.1692, 0.0018], ["Ga", 0.5074, 0.4991, 0.9998], ["Ga", 0.6609, 0.8297, 0.9983], ["Ga", 0.5069, 0.0125, 0.9976], ["Ga", 0.6694, 0.3338, 0.0009], ["Ga", 0.8352, 0.6611, 0.001], ["Ga", 0.8363, 0.1664, 0.0003], ["N", 0.1667, 0.669, 0.0136], ["N", 0.3388, 0.0048, 0.014], ["N", 0.1657, 0.1673, 0.0148], ["N", 0.3393, 0.5027, 0.0131], ["N", 0.4969, 0.8365, 0.0114], ["N", 0.5022, 0.3327, 0.0146], ["N", 0.6696, 0.6679, 0.0137], ["N", 0.8326, 0.9959, 0.0123], ["N", 0.6712, 0.1689, 0.0144], ["N", 0.8363, 0.498, 0.0148], ["N", 0.9974, 0.834, 0.0138], ["N", 0.0015, 0.3325, 0.0146], ["Ga", 0.1667, 0.6669, 0.0557], ["Ga", 0.3351, 0.0008, 0.0559], ["Ga", 0.1659, 0.1664, 0.0565], ["Ga", 0.3348, 0.5009, 0.0556], ["Ga", 0.4994, 0.8343, 0.0547], ["Ga", 0.5005, 0.3335, 0.0563], ["Ga", 0.6671, 0.6672, 0.0557], ["Ga", 0.8333, 0.999, 0.0551], ["Ga", 0.6668, 0.1666, 0.056], ["Ga", 0.834, 0.4996, 0.0564], ["Ga", 0.9992, 0.8336, 0.0559], ["Ga", 0.9997, 0.3331, 0.0562], ["N", 0.0, 0.5, 0.0698], ["N", 0.1667, 0.8333, 0.0698], ["N", 0.0, 0.0, 0.0698], ["N", 0.1667, 0.3333, 0.0698], ["N", 0.3333, 0.6667, 0.0698], ["N", 0.3333, 0.1667, 0.0698], ["N", 0.5, 0.5, 0.0698], ["N", 0.6667, 0.8333, 0.0698], ["N", 0.5, 0.0, 0.0698], ["N", 0.6667, 0.3333, 0.0698], ["N", 0.8333, 0.6667, 0.0698], ["N", 0.8333, 0.1667, 0.0698], ["Ga", 0.0, 0.5, 0.112], ["Ga", 0.1667, 0.8333, 0.112], ["Ga", 0.0, 0.0, 0.112], ["Ga", 0.1667, 0.3333, 0.112], ["Ga", 0.3333, 0.6667, 0.112], ["Ga", 0.3333, 0.1667, 0.112], ["Ga", 0.5, 0.5, 0.112], ["Ga", 0.6667, 0.8333, 0.112], ["Ga", 0.5, 0.0, 0.112], ["Ga", 0.6667, 0.3333, 0.112], ["Ga", 0.8333, 0.6667, 0.112], ["Ga", 0.8333, 0.1667, 0.112], ["N", 0.1667, 0.6667, 0.1258], ["N", 0.3333, 1.0, 0.1258], ["N", 0.1667, 0.1667, 0.1258], ["N", 0.3333, 0.5, 0.1258], ["N", 0.5, 0.8333, 0.1258], ["N", 0.5, 0.3333, 0.1258], ["N", 0.6667, 0.6667, 0.1258], ["N", 0.8333, 1.0, 0.1258], ["N", 0.6667, 0.1667, 0.1258], ["N", 0.8333, 0.5, 0.1258], ["N", 0.0, 0.8333, 0.1258], ["N", 1.0, 0.3333, 0.1258], ["Ga", 0.1667, 0.6667, 0.168], ["Ga", 0.3333, 1.0, 0.168], ["Ga", 0.1667, 0.1667, 0.168], ["Ga", 0.3333, 0.5, 0.168], ["Ga", 0.5, 0.8333, 0.168], ["Ga", 0.5, 0.3333, 0.168], ["Ga", 0.6667, 0.6667, 0.168], ["Ga", 0.8333, 1.0, 0.168], ["Ga", 0.6667, 0.1667, 0.168], ["Ga", 0.8333, 0.5, 0.168], ["Ga", 0.0, 0.8333, 0.168], ["Ga", 1.0, 0.3333, 0.168], ["N", 0.0, 0.5, 0.1818], ["N", 0.1667, 0.8333, 0.1818], ["N", 0.0, 0.0, 0.1818], ["N", 0.1667, 0.3333, 0.1818], ["N", 0.3333, 0.6667, 0.1818], ["N", 0.3333, 0.1667, 0.1818], ["N", 0.5, 0.5, 0.1818], ["N", 0.6667, 0.8333, 0.1818], ["N", 0.5, 0.0, 0.1818], ["N", 0.6667, 0.3333, 0.1818], ["N", 0.8333, 0.6667, 0.1818], ["N", 0.8333, 0.1667, 0.1818], ["Ga", 0.0, 0.5, 0.224], ["Ga", 0.1667, 0.8333, 0.224], ["Ga", 0.0, 0.0, 0.224], ["Ga", 0.1667, 0.3333, 0.224], ["Ga", 0.3333, 0.6667, 0.224], ["Ga", 0.3333, 0.1667, 0.224], ["Ga", 0.5, 0.5, 0.224], ["Ga", 0.6667, 0.8333, 0.224], ["Ga", 0.5, 0.0, 0.224], ["Ga", 0.6667, 0.3333, 0.224], ["Ga", 0.8333, 0.6667, 0.224], ["Ga", 0.8333, 0.1667, 0.224], ["N", 0.1667, 0.6667, 0.2378], ["N", 0.3333, 1.0, 0.2378], ["N", 0.1667, 0.1667, 0.2378], ["N", 0.3333, 0.5, 0.2378], ["N", 0.5, 0.8333, 0.2378], ["N", 0.5, 0.3333, 0.2378], ["N", 0.6667, 0.6667, 0.2378], ["N", 0.8333, 1.0, 0.2378], ["N", 0.6667, 0.1667, 0.2378], ["N", 0.8333, 0.5, 0.2378], ["N", 0.0, 0.8333, 0.2378], ["N", 1.0, 0.3333, 0.2378], ["H", 0.3333, 1.0, 0.2598], ["H", 0.1667, 0.1667, 0.2598], ["H", 0.3333, 0.5, 0.2598], ["H", 0.5, 0.8333, 0.2598], ["H", 0.6667, 0.6667, 0.2598], ["H", 0.6667, 0.1667, 0.2598], ["H", 0.8333, 0.5, 0.2598], ["H", 0.0, 0.8333, 0.2598], ["H", 1.0, 0.3333, 0.2598], ["Be", 0.6799, 0.4893, 0.9502], ["Be", 0.5673, 0.088, 0.805], ["O", 0.9354, 0.4145, 0.7828], ["O", 0.8408, 0.7004, 0.7189], ["O", 0.901, 0.9336, 0.8952], ["O", 0.1075, 0.741, 0.8449], ["O", 0.5037, 0.0472, 0.836], ["O", 0.3869, 0.2989, 0.7317], ["La", 0.3295, 0.8594, 0.9316], ["O", 0.4231, 0.2108, 0.8655], ["Be", 0.2655, 0.2858, 0.9489], ["Be", 0.1478, 0.4775, 0.9486], ["O", 0.7869, 0.1291, 0.8729], ["La", 0.4789, 0.235, 0.9214], ["O", 0.2465, 0.0244, 0.9173], ["O", 0.5184, 0.7288, 0.7625], ["La", 0.1871, 0.5139, 0.674], ["O", 0.5368, 0.4855, 0.9605], ["O", 0.6772, 0.3686, 0.6441], ["O", 0.3781, 0.5057, 0.876], ["La", 0.5686, 0.8891, 0.8619], ["Be", 0.6934, 0.1577, 0.8924], ["O", 0.1268, 0.7252, 0.9047], ["O", 0.1103, 0.4332, 0.9143], ["O", 0.3072, 0.2959, 0.8206], ["O", 0.1451, 0.4121, 0.8309], ["O", 0.7063, 0.3751, 0.7517], ["La", 0.5566, 0.3483, 0.8199], ["O", 0.8692, 0.5655, 0.8182], ["O", 0.8661, 0.6913, 0.8725], ["O", 0.1333, 0.8435, 0.6453], ["Be", 0.7634, 0.3201, 0.7256], ["O", 0.5049, 0.4941, 0.6439], ["O", 0.4121, 0.7594, 0.8981], ["O", 0.8694, 0.8747, 0.7763], ["O", 0.6392, 0.7984, 0.9586], ["La", 0.4588, 0.1281, 0.7471], ["Be", 0.2476, 0.1373, 0.8042], ["O", 0.301, 0.1221, 0.6451], ["O", 0.021, 0.523, 0.6453], ["La", 0.3212, 0.7476, 0.7412], ["La", 0.0392, 0.9002, 0.7363], ["O", 0.6981, 0.9677, 0.694], ["O", 0.5296, 0.0738, 0.8912], ["O", 0.6777, 0.3405, 0.9607], ["O", 0.6928, 0.24, 0.8021], ["La", 0.9225, 0.5142, 0.9183], ["O", 0.0039, 0.0002, 0.6457], ["O", 0.6117, 0.4349, 0.6881], ["Be", 0.2084, 0.3242, 0.8396], ["O", 0.6052, 0.1591, 0.6818], ["O", 0.1825, 0.7051, 0.6992], ["O", 0.8198, 0.1622, 0.961], ["Be", 0.6421, 0.489, 0.6544], ["O", 0.3923, 0.1468, 0.7935], ["La", 0.1677, 0.2713, 0.7478], ["La", 0.5793, 0.739, 0.6683], ["O", 0.7585, 0.2499, 0.9181], ["La", 0.9538, 0.1926, 0.9191], ["Be", 0.6839, 0.3281, 0.6777], ["Be", 0.7898, 0.8085, 0.8755], ["O", 0.6145, 0.517, 0.8561], ["O", 0.2121, 0.4955, 0.7636], ["Be", 0.1823, 0.0174, 0.9494], ["O", 0.324, 0.3341, 0.9186], ["O", 0.1495, 0.3147, 0.7013], ["O", 0.3841, 0.7356, 0.8312], ["Be", 0.1363, 0.9912, 0.657], ["La", 0.946, 0.1176, 0.681], ["O", 0.126, 0.0872, 0.7812], ["La", 0.832, 0.8157, 0.9381], ["La", 0.351, 0.3081, 0.6784], ["O", 0.0194, 0.4847, 0.9613], ["O", 0.1736, 0.8807, 0.9633], ["La", 0.3933, 0.5782, 0.7996], ["O", 0.7358, 0.8349, 0.8462], ["O", 0.9428, 0.4788, 0.8659], ["Be", 0.97, 0.5617, 0.797], ["Be", 0.2891, 0.3552, 0.8881], ["O", 0.8954, 0.1152, 0.7936], ["La", 0.7141, 0.9673, 0.7549], ["Be", 0.0929, 0.5079, 0.7756], ["Be", 0.2811, 0.1834, 0.8508], ["O", 0.8271, 0.3971, 0.6976], ["O", 0.1856, 0.2374, 0.868], ["Be", 0.6998, 0.1962, 0.9506], ["O", 0.2974, 0.6355, 0.9584], ["O", 0.8084, 0.1582, 0.6451], ["Be", 0.5337, 0.5741, 0.8714], ["O", 0.582, 0.5331, 0.7913], ["O", 0.2468, 0.9091, 0.7554], ["La", 0.9353, 0.6282, 0.6789], ["O", 0.7128, 0.1634, 0.7326], ["O", 0.3665, 0.6875, 0.6449], ["O", 0.9617, 0.0671, 0.7314], ["O", 0.2, 0.0367, 0.8345], ["Be", 0.4761, 0.1074, 0.8633], ["O", 0.1627, 0.0042, 0.6916], ["O", 0.3041, 0.1787, 0.9622], ["O", 0.6454, 0.693, 0.8932], ["La", 0.1982, 0.5998, 0.8684], ["Be", 0.6574, 0.1038, 0.656], ["La", 0.899, 0.2636, 0.8295], ["Be", 0.7749, 0.3349, 0.7762], ["La", 0.7818, 0.7173, 0.8129], ["O", 0.5329, 0.0636, 0.9579], ["Be", 0.9471, 0.6099, 0.8502], ["O", 0.12, 0.6535, 0.7852], ["O", 0.5167, 0.9803, 0.7812], ["La", 0.6137, 0.5352, 0.734], ["La", 0.0981, 0.9025, 0.8782], ["La", 0.2736, 0.8841, 0.8079], ["La", 0.4514, 0.6011, 0.9288], ["Be", 0.6282, 0.0604, 0.7053], ["O", 0.8242, 0.6253, 0.961], ["O", 0.1757, 0.3456, 0.9612], ["O", 0.0263, 0.0151, 0.9577], ["O", 0.446, 0.5955, 0.6996], ["Be", 0.9663, 0.0312, 0.7845], ["O", 0.4695, 0.9473, 0.7163], ["O", 0.7778, 0.6478, 0.6461], ["O", 0.6866, 0.4888, 0.9137], ["Be", 0.7144, 0.5762, 0.8844], ["O", 0.1752, 0.329, 0.6453], ["O", 0.5298, 0.9806, 0.6412], ["La", 0.3401, 0.9286, 0.6731]]}, "definitions": "The barrier for holes is the channel's valence edge less the insulator's, and that for electrons is the insulator's conduction edge less the channel's. By our own rule, the glass's valence edge passes over one filled level for every 20 anions, which in oxides usually puts it 0.2 to 0.7 eV under the highest, and with nitrogen can put it further. Its conduction edge passes over up to as many empty levels that are spread over fewer than ten atoms.", "run_times": ["r²SCAN and HSE06 on the channel's crystal (4 atoms): 11 s on 16 vCPUs (Intel Xeon).", "melt, quench and vibrations of the glass with PET-MAD, 6 runs (108 atoms): 2,300 to 4,019 s each on 4 vCPUs (AMD EPYC).", "r²SCAN relaxation of the glass in the DFT code, 6 runs (108 atoms): 173 to 615 s each on 16 vCPUs (AMD EPYC, Intel Xeon).", "levels of the glass in the DFT code, once with HSE06 and twice with dielectric-dependent PBE0, 6 runs (108 atoms): 226 to 389 s each on 16 vCPUs (AMD EPYC, Intel Xeon).", "melt and quench of the insulator on the channel with PET-MAD, 10 runs (294 atoms): 801 to 4,355 s each on 16 vCPUs (AMD EPYC, Intel Xeon).", "r²SCAN relaxation of the stack in the DFT code, 10 runs (384 atoms): 479 to 1,226 s each on 16 vCPUs (AMD EPYC, Intel Xeon)."]}